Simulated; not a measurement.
{"formula": "Ba3(BO3)2", "space_group": "R-3c", "property": "electronic permittivity and Born charges", "method": {"name": "HSE06 perturbation theory, with the ions held, on the structure from r²SCAN", "program": "dft", "known_error": "In our tests of HSE06 on 19 crystals without moments, the electronic permittivity was typically 2% from the measured one, and at worst 35% too low."}, "notes": ["The indices and the reflectance, at normal incidence, hold well below the gap and above the vibrations, and the polarisability is by Clausius and Mossotti's relation. A single permittivity is a mean over directions, and the single index and the reflectance follow from the mean electronic permittivity. The principal indices are listed lowest first, and the birefringence is their spread.", "Tensors have x along a and y in the plane of a and b, and a Born tensor is that of the atom at its site's listed position, with a row for each direction of the field.", "The structure's stability wasn't tested in HSE06.", "The remaining notes are on the crystal's structure and ground state.", "The gap in r²SCAN is typically 20 to 30% too narrow, by our tests."], "caution": "The crystal's structure or ground state is in some doubt; see the notes after the results.", "values": {"electronic_permittivity": 3.0, "refractive_index": 1.73, "principal_refractive_indices": [1.636, 1.776, 1.776], "birefringence": 0.141, "reflectance_below_the_gap": 0.072, "electronic_polarisability_Å3_per_formula_unit": 16.9, "electronic_permittivity_tensor": [[3.16, 0, 0], [0, 3.16, 0], [0, 0, 2.68]], "born_charges_e": [{"site": "Ba", "mean": 2.65, "tensor": [[2.79, 0, 0], [0, 2.88, -0.01], [0, -0.02, 2.29]]}, {"site": "B", "mean": 2.02, "tensor": [[2.8, 0.02, 0], [-0.02, 2.8, 0], [0, 0, 0.46]]}, {"site": "O", "mean": -2.0, "tensor": [[-2.2, 0.3, -0.12], [0.3, -2.5, 0.2], [-0.08, 0.15, -1.3]]}]}, "measured": ["Measured on Ba3(BO3)2 (phase not stated): refractive index 1.756 (at 589 nm, least principal value)."], "structure": {"cell": {"a": 9.518, "c": 13.515}, "sites": [["Ba", "18e", 0.3487, 0, 0.25], ["B", "12c", 0, 0, 0.114], ["O", "36f", 0.0059, 0.1491, 0.3864]], "relaxed_in": "r²SCAN", "starting_structure": "a calculated one from the Materials Project"}, "ground_state": {"method": "r²SCAN", "program": "dft", "energy_above_hull_meV_per_atom": 7, "magnetic_order": "none"}, "notes_on_the_results": {"notes": ["The remaining notes are on the crystal's structure and ground state.", "The crystal lies 7 meV per atom above another structure of this formula, one from our own calculations in space group C2/c."]}, "run_times": {"this_property": ["HSE06 single point (22 atoms, 2×2×2 k-mesh): 9 s on 16 vCPUs (AMD EPYC).", "HSE06 DFPT permittivity and Born charges with their ground state (22 atoms, 2×2×2 k-mesh, further k-points of its own for the field's response): 46 s on 16 vCPUs (AMD EPYC).", "Together these used 15 vCPU-minutes."]}}